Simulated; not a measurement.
{"formula": "Gd2Ir3Al9", "space_group": "Cmcm", "property": "surface energy and work function", "of": {"face": "(0 0 1)", "terminations": ["Gd2Al3, with 2 Al at 1.67 Å beneath it as cut", "2 Al, with Al at 0.25 Å beneath it as cut"]}, "method": {"name": "r²SCAN on a slab", "program": "dft", "known_error": "In our r²SCAN tests on four faces of Fe and Ni, work functions were 0.25 to 1.0 eV too low, and Fe's mean surface energy matched measurement; other magnets' are untested."}, "notes": ["The slab was started in the crystal's magnetic order, and no other was tried at the face.", "The surface stress is rough: in our test on one face of a metal, it went from 0.8 to 1.9 N/m with the mesh and the thickness.", "The moments are sizes, for each element's outermost atoms, however deep those lie. Each is within a sphere whose radius is about 0.4 of its atom's shortest bond, so a change in that bond at the face changes the value by that alone.", "The cut breaks 16.2 Gd–Al (3.05 to 3.12 Å), 12.2 Al–Al (2.75 to 2.89 Å), 12.2 Gd–Ir (3.41 to 3.46 Å) and 6.1 Ir–Al (2.56 Å) bonds per nm², for the two new faces together.", "The slab's two sides differ, so its energy and stress are their means, and any pair of numbers is in the order of the terminations.", "The slab is bare and stoichiometric. A learned potential (PET-OMat, with Tb for Gd) chose its cut and starting positions, from which r²SCAN relaxed it, with its middle held. A reconstruction may have been missed, and no other thickness was tried.", "The values leave out spin–orbit coupling.", "The remaining notes are on the crystal's structure and ground state.", "r²SCAN can choose the wrong magnetic order in a metal."], "caution": "The crystal's structure or ground state is in some doubt; see the notes after the results.", "structure": {"cell": {"a": 13.003, "b": 7.588, "c": 9.464}, "sites": [["Gd", "8g", 0.1618, 0.167, 0.25], ["Ir", "4a", 0, 0, 0], ["Ir", "8e", 0.3283, 0, 0], ["Al", "4c", 0, 0.8699, 0.25], ["Al", "8f", 0, 0.3337, 0.0473], ["Al", "8g", 0.1042, 0.5565, 0.25], ["Al", "16h", 0.1668, 0.1685, 0.5734]], "relaxed_in": "r²SCAN", "starting_structure": "a calculated one from the Materials Project", "slab": {"atoms": 112, "thickness_A": 18.9, "surface_cell": {"a": 7.59, "b": 13.0, "gamma": 90.0}}}, "values": {"mean_surface_energy_J_per_m2": 1.77, "work_function_eV": [3.73, 4.56], "mean_tensile_surface_stress_averaged_over_directions_N_per_m": 1.7, "outer_atoms_move_out_from_slab_middle_A": [{"Gd": 0.11, "Al": 0.01}, {"Al": 0.01}], "moment_within_spheres_of_topmost_atoms_μB": [{"Gd": 7.24}, {"Gd": 7.14}], "their_moment_within_spheres_in_the_crystal_μB": [{"Gd": 7.13}, {"Gd": 7.13}]}, "ground_state": {"method": "r²SCAN", "program": "dft", "energy_above_hull_meV_per_atom": 0, "magnetic_order": "antiferromagnetic", "kind_of_order_is_decided_in_this_method": false}, "notes_on_the_results": {"notes": ["The remaining notes are on the crystal's structure and ground state.", "The magnetic order is undecided, since the lowest states are too close to rank with confidence."]}, "run_times": {"this_property": ["The learned potential PET-OMat, first guess at the structure, which DFT may not use (56 atoms): 13 s on 4 vCPUs (Intel Xeon).", "The learned potential PET-OMat, screening and relaxations of candidate slabs, 7 runs: from 10 s (at most 96 atoms) to 5.7 min (at most 171 atoms, 10 faces) on 16 vCPUs, summing to 11 min.", "r²SCAN relaxation in a fixed cell, 3 runs (spin-polarised, cell with vacuum, 5 steps): from 2.0 min (56 atoms, 20 k-points) to 3.6 min (112 atoms, 15 k-points) on 16 vCPUs (AMD EPYC), summing to 8.1 min.", "r²SCAN single point, 6 runs (spin-polarised): from 1.9 min (56 atoms, 280 k-points) to 9.4 min (112 atoms, 40 k-points, cell with vacuum) on 16 vCPUs, summing to 24 min.", "Together these used 11 vCPU-hours.", "These runs were for 3 cuts of its faces together."]}}